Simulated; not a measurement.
{"formula": "MgS", "space_group": "Fm-3m", "property": "relaxed structure and ground state", "method": {"name": "B3LYP", "program": "dft", "in_general": "The crystal is relaxed with density functional theory in a plane-wave PAW code, using B3LYP, a hybrid functional that was fitted to molecules, with a fifth of exact exchange, with spin. DFT starts from a learned potential's guess (PET-MAD or PET-OMat) where that lies near the starting structure, and from the starting structure too where the guess goes far. A few collinear magnetic orders are tried wherever a moment survives, and the relaxation keeps the starting symmetry unless such an order lowers it. All this is at 0 K, for perfectly ordered crystals, without zero-point energy, spin–orbit coupling, a Hubbard U or long-range dispersion forces. Here r²SCAN relaxes each crystal first and searches its magnetic orders. B3LYP then relaxes it again on a coarser k-mesh, and its energy is corrected to the usual mesh by the change that r²SCAN shows between the two. In HSE06, where we tested it, that leaves an error of about 2 meV per atom in an insulator, and up to 20 in a metal. Where both functionals give a crystal no moments and a gap of over 0.15 eV, and r²SCAN shows that the coarser mesh displaces its structure, that is corrected in the same way."}, "values": {"volume_Å3_per_atom": 18.05, "density_g_per_cm3": 2.59, "formation_energy_eV_per_atom": -1.681, "band_gap_eV": 4.16, "least_direct_gap_eV": 5.11, "magnetic_order": "none"}, "structure": {"cell": {"a": 5.246}, "sites": [["Mg", "4a", 0, 0, 0], ["S", "4b", 0.5, 0.5, 0.5]], "relaxed_in": "B3LYP", "starting_structure": "a measured one from the Crystallography Open Database", "before_relaxation": {"space_group": "Fm-3m", "cell": {"a": 5.203}, "sites": [["Mg", "4a", 0, 0, 0], ["S", "4b", 0.5, 0.5, 0.5]]}}, "measured": ["Measured at an unlisted temperature: a = 5.203 Å (Wyckoff, Crystal Structures, volume 1, 1963; COD 9008672). The relaxed volume is 2.5% larger."], "notes_on_the_results": {"notes": ["Relaxed MgS: space group Fm-3m, 2 atoms in the primitive cell, 18.05 Å³ per atom, 2.59 g/cm³", "Neighbours: Mg has 6 S at 2.62 Å [MgS₆ octahedron]. S has 6 Mg at 2.62 Å. The shortest Mg–Mg distance is 3.71 Å.", "Formation energy: −1.681 eV per atom, from hcp Mg (space group P6_3/mmc) and orthorhombic S₈ (space group Fddd).", "Magnetism: no moments.", "r²SCAN had relaxed the crystal to 17.62 Å³ per atom.", "Band gap (B3LYP): 4.16 eV, indirect, from Γ to X. The least direct gap is 5.11 eV, at Γ. On this structure r²SCAN's gap is 3.41 eV, and its least direct gap is 4.44 eV."]}, "run_times": {"this_calculation": ["r²SCAN single point, 4 runs (2 atoms): from 1 s (1,024 k-points) to 2 s (5×5×5 k-mesh) on 4 vCPUs, summing to 7 s.", "r²SCAN relaxation (2 atoms, 6×6×6 k-mesh, 3 steps): 2 s on 4 vCPUs (Intel Xeon).", "B3LYP relaxation (2 atoms, 5×5×5 k-mesh, 4 steps): 41 s on 16 vCPUs (Intel Xeon).", "r²SCAN single point with band energies, 3 runs (2 atoms, 6×6×6 k-mesh): from 1 s (bands at 11 k-points) to 3 s (bands at 18 k-points) on 4 vCPUs, summing to 7 s.", "B3LYP single point with band energies (2 atoms, 5×5×5 k-mesh, bands at 2 k-points): 10 s on 16 vCPUs (Intel Xeon).", "Together these used 15 vCPU-minutes."]}}